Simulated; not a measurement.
{"formula": "CdBeSe2", "space_group": "Pna2_1", "property": "spin–orbit splittings at the band edges", "method": {"name": "r²SCAN with spin–orbit coupling", "program": "dft", "known_error": "In our tests on 11 semiconductors with no atom heavier than tellurium, r²SCAN's split-off energies were typically 5% under the measured ones (in Carrier and Wei, arXiv:cond-mat/0403409), while its gaps are usually too narrow, and its spin splittings have had only one test against measurement (Sakano et al., arXiv:1205.3005)."}, "notes": ["The bands, and so the gap, were made self-consistent with spin–orbit coupling, with no atom moved.", "The remaining notes are on the crystal's structure and ground state.", "The gap in r²SCAN is typically 20 to 30% too narrow, by our tests."], "values": {"r²SCAN_gap_without_the_coupling_eV": 2.38, "r²SCAN_gap_with_the_coupling_eV": 2.27, "valence_top_at": "Γ", "conduction_bottom_at": "Γ", "valence_split_off_energy_eV": 0.39, "valence_spin_splitting_meV": 0, "valence_spin_splitting_coefficient_α_eV_Å": "under 0.05", "conduction_spin_splitting_meV": 0, "conduction_spin_splitting_coefficient_α_eV_Å": "under 0.05"}, "structure": {"cell": {"a": 6.785, "b": 8.032, "c": 6.525}, "sites": [["Cd", "4a", 0.0887, 0.1227, 0], ["Be", "4a", 0.0719, 0.6258, 0.0014], ["Se", "4a", 0.0534, 0.5982, 0.6575], ["Se", "4a", 0.109, 0.1518, 0.5961]], "relaxed_in": "r²SCAN", "starting_structure": "a calculated one from the Alexandria database"}, "ground_state": {"method": "r²SCAN", "program": "dft", "energy_above_hull_meV_per_atom": 26, "magnetic_order": "none"}, "notes_on_the_results": {"notes": ["Without the coupling, the valence edge at Γ has three levels within 126 meV. With it, the second pair of levels there lies 69 meV lower than the first, and the third 439 meV lower. That fits one threefold level which the crystal field has split, with a split-off energy of 394 meV, though the levels' orbitals weren't examined.", "Without the coupling, the conduction edge isn't a threefold level that lies clear of the other bands, so it gets no split-off energy.", "Spins at the valence edge: the band's two branches lie within 1 meV of each other. Near Γ they have no splitting that is linear in k, or one with a coefficient under 0.05 eV Å. The fit gives about 0.027, which is too small to be resolved here.", "Spins at the conduction edge: the band's two branches lie within 1 meV of each other. Near Γ they have no splitting that is linear in k, or one with a coefficient under 0.05 eV Å. The fit gives about 0.029, which is too small to be resolved here."]}, "run_times": {"this_property": ["r²SCAN+SOC single point with band energies (16 atoms, 36 k-points, with a search for the band edges over many further k-points): 1.9 min on 16 vCPUs (AMD EPYC)."]}}